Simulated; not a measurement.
{"formula": "Y3Au2", "space_group": "P4/mbm", "property": "electric field gradients and quadrupole couplings", "method": {"name": "r²SCAN", "program": "dft", "known_error": "In our tests on 74 crystals, 83 quadrupole couplings of various elements lay typically 10% from the measured ones, and within 25% four times in five, though small ones can be far off."}, "notes": ["The gradients are for atoms at rest. Vzz is the tensor's principal value of largest size. A coupling is the size of eQVzz/h, for the isotope's tabulated quadrupole moment Q (Stone, IAEA, INDC(NDS)-0833, 2021). A site's number counts its element's sites in the structure's order. The gradients are calculated with harder PAW data than usual, which can change the gradients at elements other than Au by about a tenth.", "Spin–orbit coupling is left out, which can move the gradients at and beside Au. In our tests it moved some heavy elements' by next to nothing, and Bi's in Bi₂Se₃ by over half."], "caution": "Some of these results are doubtful; see the notes after them.", "structure": {"cell": {"a": 8.122, "c": 3.829}, "sites": [["Y", "2a", 0, 0, 0], ["Y", "4h", 0.1613, 0.6613, 0.5], ["Au", "4g", 0.3656, 0.8656, 0]], "relaxed_in": "r²SCAN", "starting_structure": "a measured one from the Crystallography Open Database"}, "values": {"sites": {"Y1": {"Vzz_1e21_V_per_m2": 7.0, "asymmetry": 0.0}, "Y2": {"Vzz_1e21_V_per_m2": 5.36, "asymmetry": 0.7}}}, "ground_state": {"method": "r²SCAN", "program": "dft", "energy_above_hull_meV_per_atom": 48, "magnetic_order": "none"}, "notes_on_the_results": {"notes": ["By Löwdin's projections, Au's d orbitals hold 9.56 electrons, and dxy + dx²−y² − (dxz + dyz)/2 − dz² is −0.02, with z along the axis of Vzz. These counts move charge from anions to cations, so they compare only between sites with like neighbours, and to about 0.03 electron. A positive imbalance makes Vzz more positive, but uneven p orbitals, which aren't counted, often outweigh it.", "At Y1 and Y2, a coarser mesh of k-points may change the gradient by up to a quarter, or by 0.04 × 10²¹ V/m² where it is small."]}, "run_times": {"this_property": ["r²SCAN single point with electric field gradients (10 atoms, 1,470 k-points, 800 eV cutoff): 43 s on 16 vCPUs (Intel Xeon).", "r²SCAN single point with electric field gradients (10 atoms, 704 k-points, 800 eV cutoff): 54 s on 4 vCPUs (AMD EPYC).", "r²SCAN single point (10 atoms, 350 k-points): 16 s on 4 vCPUs (AMD EPYC).", "Together these used 16 vCPU-minutes."]}}